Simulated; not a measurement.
{"formula": "CaCo2F6", "space_group": "P-31m", "property": "surface energy and band edges", "of": {"face": "(1 0 -1 0)", "termination": "CoF2, with CaF2 at 1.58 Å beneath it as cut"}, "method": {"name": "r²SCAN+U (U = 2.3 eV on Co) on a slab, with HSE06 for the band edges that are marked so", "program": "dft", "known_error": "Magnets with a gap are untested, and on ten faces of other crystals ionisation energies were on average 0.8 eV too low in r²SCAN and 0.4 eV off in HSE06, and up to 1.7 and 1.1 too low. No slab in those tests had a U."}, "notes": ["The slab was started in the crystal's magnetic order, and no other was tried at the face.", "The band edges are the crystal's own, and leave out the face's states in the gap.", "The moments are sizes, for each element's outermost atoms, however deep those lie. Each is within a sphere whose radius is about 0.4 of its atom's shortest bond, so a change in that bond at the face changes the value by that alone.", "The cut breaks 15.6 Co–F (2.04 Å) bonds per nm², for the two new faces together.", "In the slab's middle, the orbitals that have a U started from the crystal's own filling. Near its faces they went on from a thinner slab's, which had started from that too. The free atoms were slightly shaken. The outer ions' other fillings weren't searched, and one may lie lower.", "The slab is bare and stoichiometric. A learned potential (PET-OMat) chose its cut and starting positions, from which r²SCAN+U relaxed it, with its middle held. A reconstruction may have been missed.", "The remaining notes are on the crystal's structure and ground state.", "In our tests on five chlorides and bromides, the gap in r²SCAN with a U was up to 1.5 eV too narrow. We have tested no fluoride, whose gap may be several eV too narrow.", "r²SCAN+U can choose the wrong magnetic order, or give one to a crystal that really has none."], "caution": "Some of these results are doubtful; see the notes after them.", "values": {"surface_energy_J_per_m2": 0.87, "ionisation_energy_eV": 6.2, "electron_affinity_eV": 2.26, "ionisation_energy_hse06_eV": 6.64, "electron_affinity_hse06_eV": 1.57, "gap_at_face_eV": 3.31, "empty_surface_states_below_conduction_bottom_eV": 0.63, "tensile_surface_stress_averaged_over_directions_N_per_m": 0.6, "outer_atoms_move_out_from_slab_middle_A": {"Co": -0.1, "F": 0.01}, "moment_within_spheres_of_topmost_atoms_μB": {"Co": 2.5}, "their_moment_within_spheres_in_the_crystal_μB": {"Co": 2.65}}, "structure": {"cell": {"a": 5.313, "c": 4.817}, "sites": [["Ca", "1a", 0, 0, 0], ["Co", "2d", "1/3", "2/3", 0.5], ["F", "6k", 0.3475, 0, 0.2757]], "relaxed_in": "r²SCAN+U (U = 2.3 eV on Co)", "starting_structure": "a calculated one from the Alexandria database", "slab": {"atoms": 45, "thickness_A": 23.0, "surface_cell": {"a": 4.82, "b": 5.31, "gamma": 90.0}}}, "ground_state": {"method": "r²SCAN+U", "program": "dft", "energy_above_hull_meV_per_atom": 26, "magnetic_order": "ferromagnetic", "kind_of_order_is_decided_in_this_method": false}, "notes_on_the_results": {"notes": ["In HSE06 the crystal and the slab may have their open shells in different states, so its band edges are less sure.", "Another cut of this face gives 0.86 J/m².", "The remaining notes are on the crystal's structure and ground state.", "The magnetic order is undecided, since the lowest states are too close to rank with confidence.", "The gap depends on the order: in r²SCAN+U and on the same k-points, another state, with opposed spins and no net moment, has a gap that is 0.05 eV wider."]}, "run_times": {"this_property": ["The learned potential PET-OMat, first guess at the structure, which DFT may not use (9 atoms): 12 s on 4 vCPUs (AMD EPYC).", "The learned potential PET-OMat, screening and relaxations of candidate slabs, 3 runs (at most 96 atoms): from 65 s (1 face) to 5.5 min (12 faces) on 16 vCPUs (AMD EPYC), summing to 7.9 min.", "r²SCAN+U relaxation in a fixed cell, 12 runs (spin-polarised): from 19 s (9 atoms, 96 k-points, 5 steps) to 4.6 min (90 atoms, 8 k-points, cell with vacuum, 6 steps) on 16 vCPUs (Intel Xeon), summing to 24 min.", "r²SCAN+U single point, 4 runs (spin-polarised): from 22 s (9 atoms, 96 k-points) to 65 s (18 atoms, 72 k-points) on 4 vCPUs (Intel Xeon), summing to 2.7 min.", "r²SCAN+U single point, 12 runs (spin-polarised, cell with vacuum): from 21 s (36 atoms, 6 k-points) to 3.0 min (54 atoms, 15 k-points) on 16 vCPUs, summing to 15 min.", "r²SCAN+U single point with band energies, 4 runs (spin-polarised, cell with vacuum): from 3.9 min (54 atoms, 15 k-points, bands at 22 k-points) to 8.5 min (90 atoms, 12 k-points, bands at 22 k-points) on 16 vCPUs (Intel Xeon), summing to 21 min.", "r²SCAN+U single point with band energies, 2 runs (9 atoms, bands at 1 k-point, spin-polarised): 14 s (4×4×4 k-mesh) and 17 s (80 k-points) on 4 vCPUs (Intel Xeon).", "HSE06 single point (9 atoms, 4×4×4 k-mesh, spin-polarised): 12 s on 16 vCPUs (AMD EPYC).", "HSE06 single point, 4 runs (spin-polarised, cell with vacuum): from 27 min (27 atoms, 9 k-points) to 2.4 h (54 atoms, 6 k-points) on 16 vCPUs (Intel Xeon), summing to 4.1 h.", "Together these used 84 vCPU-hours.", "These runs were for 4 cuts of its faces together."]}}